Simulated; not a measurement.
{"title": "Selective deposition: the packing of a layer of SiMe₃(OMe) [methoxytrimethylsilane] on amorphous Al₂O₃ with 7.2 OH per nm²", "series": [{"series": "Selective deposition: a layer of SiMe₃(OMe) [methoxytrimethylsilane] on each surface", "what_changes": "the surface"}, {"series": "Selective deposition: a layer of each inhibitor on amorphous Al₂O₃ with 7.2 OH per nm²", "what_changes": "the inhibitor"}], "layer": "a layer of SiC₃H₉ from SiMe₃(OMe), held by Si–O bonds, in place of some of the face's H", "equation": "SiMe₃(OMe) + H* → SiC₃H₉* + CH₄O", "notation": "A star marks what is bound to the surface.", "method": {"slab": "The slab was cut from a glass that the learned potential PET-MAD-S 1.6 quenched from the melt, and that r²SCAN+rVV10 relaxed to zero stress. Its lower part is held, and carries three split water molecules. That potential placed the water, and annealed the slab, and r²SCAN+rVV10 then chose among several forms. For this record DFT relaxed all but the 52 held atoms of the slab's 111 (Al₃₆H₁₄O₆₁), in a periodic cell of 10.36 by 10.70 Å at 90° (1.11 nm²) that is 27.5 Å high.", "dft": "Plane-wave PAW DFT, with a cutoff of 540 eV (around which the plane waves fade out), the Γ point alone, Gaussian smearing of 0.01 eV and a dipole correction. Each gas is one molecule in a box, at the same cutoff. Structures were converged on r²SCAN+rVV10's own forces, nearly always to 0.04 eV/Å, and to 0.1 unless a doubt says otherwise, by our optimiser, in which a learned potential only chooses the next point. Each energy is then a single point with a search for lower electronic states, magnetic ones included. The values in HSE06-D3(BJ), optB88-vdW, rev-vdW-DF2 and ωB97M-V are such single points on r²SCAN+rVV10's structures, and not those methods' own minima or saddles.", "form": "Its form is the product of a first reaction on the clean face: exchange of its OMe with the face's O–H.", "search": "Molecules were added one at a time, from 333 starts in all, which the potential PET-MAD (PET-MAD-S 1.6, learned from r²SCAN without spin), with D3(BJ) added, relaxed and ranked. In that search each took the lowest site that was left, and the earlier ones kept theirs, though DFT may have preferred other sites at each coverage. The best were also annealed from 450 K with a second learned potential. At each listed coverage DFT took a few steps from the best few of each search, and relaxed the lowest. A lower packing may exist."}, "known_errors": ["This method's transition states missed our check against measurements: r²SCAN+rVV10 put 18 of 19, mostly of small molecules on silicon and metals, lower against the gas than experiments do, and was off by 0.38 eV on average (76% of their mean size, or 3.7 decades in a rate at 250 °C), and rev-vdW-DF2 by 0.30 eV (59%). A second check judged r²SCAN+rVV10's mean errors by pass marks that we fixed beforehand. Its measurements are mostly of small molecules, and its desorptions mostly of weakly bound ones, near 200 K. The 55 free-energy barriers to desorption from metals were 22% off, mostly too high, which passes, but is no better than guessing one value for all (rev-vdW-DF2 was 30% off, mostly too low, and misses). Without Au and Ag r²SCAN+rVV10's error is 32%, which would miss. The 31 on bare oxides and graphite were 18% off, which passes (rev-vdW-DF2 was 29% off, and misses). The 20 prefactors of desorption were 1.5 decades off, mostly too high, which only just passes, but is no better than guessing one value for all. The 16 free-energy barriers to a first reaction on metals were 26% off, mostly too low, which misses (rev-vdW-DF2 was 26% off, mostly too low, and misses). The 14 free-energy barriers to a layer's decomposition on metals were 51% off, mostly too high, which misses, and is no better than guessing one value for all (rev-vdW-DF2 was 50% off, and misses). The worst was four times too high, in a perfect layer that left its fragments no free site, and 3 more layers gave no value. The 10 chances that a precursor reacts at a collision were 4.2 decades off, too high in 8, which misses, and is no better than guessing one value for all (rev-vdW-DF2 was 4.0 decades off, too high in 8, and misses). About half of those references are our estimates from the dose that saturates a face, whereas the calculation is for its best site. The 12 chances that H₂ or CH₄ reacts at a collision with a metal were 1.6 decades off, too high in 12, which passes (rev-vdW-DF2 was 1.0 decades off, too high in 10, and passes). The 43 full layers' densities were 27% off, which misses. On metals the outcome was right for 42 of 43 molecules that react on heating, and 18 of 27 that leave whole, which misses. Another 5 of its slowest cases hadn't ended. No rate was checked for a precursor of Mo, Ru or Hf, on a native oxide, or for any precursor on a layer.", "Of 30 random early layers that were searched again, twice as hard and from another seed, 28 (nine on conductors) were compared in r²SCAN+rVV10, as the other two had since been given another form. The full layer's count changed in 10 (36%), by one molecule in seven and by two in three, so its density is rough. At the same coverage the mean energy of adding moved by 0.05 eV on average (4% of its mean size), either way. The first molecule's moved by over 0.1 eV in five, and by 0.69 eV (32%) at most.", "This is one patch of 1.1 nm² of one glass, whose sites differ from each other and from other patches'.", "Every molecule takes one form, that of the first on the clean face, and counts only if it lies about as close to the face as that. Later reactions, such as further bonds to the face or cross-links, are left out, as are the barriers to adding each molecule. The cell holds a whole number of molecules, so the density comes in steps of 0.90 per nm². A real layer has disorder and gaps that so small a cell can't show.", "Energies are electronic ones, extrapolated to no smearing, with no zero-point, thermal or entropy terms and no spin–orbit coupling. They hold for this slab and coverage, and the slab's size wasn't varied for this case.", "These are calculated steps on ideal slabs, and no forecast of whether or where a film grows, even where the methods agree. A rule that we built on such steps called 22 of 50 published cases of selective deposition rightly (44%), where always saying “no selectivity” gets 25.", "The Al₂O₃ slab isn't in its lowest form. The values here count from the slab as it was prepared, unless they say otherwise."], "doubts": ["Some of these results are doubtful; see the notes after them."], "coverages": {"about": "An energy of adding is the equation's, for each molecule that was added since the row before, and is negative where that is favourable. Heights are those of each molecule's top atom above the clean face's four highest heavy atoms. The hidden share and the widest opening (a circle's diameter) are of the molecules' van der Waals spheres, seen from straight above. The spacing is the mean distance to the nearest molecule's foot. Charges are Bader's, for each molecule's largest fragment. All but the energies are r²SCAN+rVV10's.", "in_order": [{"molecules": 0, "per_nm2": 0.0, "protons_on_the_face": {"O–H": 8}, "dipole_e_Å": -0.24, "levels_from_the_vacuum_eV": {"highest_filled": -6.72, "lowest_empty": -2.13}}, {"molecules": 1, "per_nm2": 0.9, "energy_of_adding_eV": {"r²SCAN+rVV10": -0.53, "rev-vdW-DF2": -0.46, "optB88-vdW": -0.57, "HSE06-D3(BJ)": -0.68, "ωB97M-V": -0.58}, "bonds_to_the_face": {"Si–O": {"for_each_molecule": 1.0, "mean_Å": 1.62}}, "heights_Å": [3.9], "spacing_Å": 10.4, "hidden_share": 0.27, "widest_opening_Å": 8.0, "charge_e": 0.82, "protons_on_the_face": {"O–H": 7}, "dipole_e_Å": -0.35, "levels_from_the_vacuum_eV": {"highest_filled": -6.45, "lowest_empty": -2.31}}, {"molecules": 2, "per_nm2": 1.8, "bonds_to_the_face": {"Si–O": {"for_each_molecule": 1.0, "mean_Å": 1.62}}, "heights_Å": [3.7, 4.0], "spacing_Å": 6.1, "hidden_share": 0.54, "widest_opening_Å": 4.4, "charge_e": 0.83, "protons_on_the_face": {"O–H": 6}, "dipole_e_Å": -0.31, "levels_from_the_vacuum_eV": {"highest_filled": -6.46, "lowest_empty": -2.25}}, {"molecules": 3, "per_nm2": 2.7, "is": "the full layer", "bonds_to_the_face": {"Si–O": {"for_each_molecule": 1.0, "mean_Å": 1.63}}, "heights_Å": [3.7, 3.7, 3.9], "spacing_Å": 5.0, "hidden_share": 0.8, "widest_opening_Å": 3.7, "charge_e": 0.83, "protons_on_the_face": {"O–H": 5}, "dipole_e_Å": -0.4, "levels_from_the_vacuum_eV": {"highest_filled": -6.46, "lowest_empty": -2.38}}, {"molecules": 4, "per_nm2": 3.6, "is": "one more than the full layer", "bonds_to_the_face": {"Si–O": {"for_each_molecule": 1.0, "mean_Å": 1.65}}, "heights_Å": [3.5, 3.6, 3.7, 3.9], "spacing_Å": 4.6, "hidden_share": 0.95, "widest_opening_Å": 1.6, "charge_e": 0.84, "protons_on_the_face": {"O–H": 4}, "dipole_e_Å": -0.33, "levels_from_the_vacuum_eV": {"highest_filled": -6.3, "lowest_empty": -2.24}}]}, "full_layer": {"criterion": "By our own criterion the layer is full once further molecules would each gain over 0.5 eV less than the first, on average. That is the least limit that we use.", "molecules": 3, "per_nm2": 2.7, "count_by_each_method_among_the_listed_coverages": {"r²SCAN+rVV10": 3, "rev-vdW-DF2": 3, "optB88-vdW": 3, "HSE06-D3(BJ)": 3, "ωB97M-V": 3}}, "values": [{"quantity": "the energy of adding the first molecule", "eV": {"r²SCAN+rVV10": -0.53, "rev-vdW-DF2": -0.46, "optB88-vdW": -0.57, "HSE06-D3(BJ)": -0.68, "ωB97M-V": -0.58}, "agreement": "The slab's 5 methods with dispersion agree on the sign, and span 0.22 eV, or 42% of r²SCAN+rVV10's value."}, {"quantity": "the mean energy of adding a molecule, up to the full layer", "eV": {"r²SCAN+rVV10": -0.5, "rev-vdW-DF2": -0.43, "optB88-vdW": -0.59, "HSE06-D3(BJ)": -0.65, "ωB97M-V": -0.56}, "agreement": "The slab's 5 methods with dispersion agree on the sign, and span 0.22 eV, or 44% of r²SCAN+rVV10's value."}], "structure": {"about": "The full layer as r²SCAN+rVV10 relaxed it, in Å, without the hydrogens on carbon. The vacuum lies along +z.", "cell_in_the_plane": [[10.36, 0.0], [-0.07, 10.7]], "molecules": ["Si 10.40 3.62 18.45; C 8.77 4.32 19.07; C 11.25 2.72 19.85; C 11.50 5.02 17.88", "Si 3.97 8.53 18.04; C 4.52 10.33 18.22; C 3.03 8.00 19.57; C 5.50 7.45 17.93", "Si 9.20 9.62 18.37; C 10.92 10.30 18.14; C 8.23 10.77 19.48; C 9.27 7.92 19.12"], "atoms_of_the_face_that_they_are_bonded_to": "O 8.43 9.50 16.91; O 10.12 2.59 17.23; O 3.06 8.43 16.71"}, "notes_on_the_results": {"doubts": ["By r²SCAN+rVV10 this form wouldn't be taken up in 100 s at 100 Pa and then stay for a second, between 100 and 300 °C, so the layer may not form.", "Its first molecule's energy is -0.53 eV in r²SCAN+rVV10, where the separate calculation of its reactions on the clean face gave +0.03, at another site or in another pose or cell."]}, "run_times": ["search for a layer's packing with the learned potential PET-MAD and D3(BJ), 5 runs (124 to 176 atoms): 380 to 913 s each on 32 vCPUs (AMD EPYC, Intel Xeon).", "r²SCAN+rVV10 relaxation, with the learned potential PET-MAD choosing the steps, 3 runs (111 to 135 atoms): 19 to 55 s each on 16 vCPUs (AMD EPYC).", "r²SCAN+rVV10 single point, with a search for lower electronic states, 7 runs (111 to 159 atoms): 44 to 87 s each on 16 vCPUs (AMD EPYC, Intel Xeon).", "anneals by molecular dynamics, and relaxations with a learned potential, and not DFT, 4 runs (123 to 159 atoms): 51 to 97 s each on one shared H100.", "r²SCAN+rVV10 start of a relaxation, with the learned potential PET-MAD choosing the steps, 20 runs (123 to 159 atoms): 37 to 177 s each on 16 vCPUs (AMD EPYC, Intel Xeon).", "r²SCAN+rVV10 relaxation of a molecule in the DFT code, with the learned potential PET-MAD choosing the steps, 2 runs (6 to 18 atoms): 52 to 59 s each on 8 vCPUs (AMD EPYC, Intel Xeon).", "r²SCAN+rVV10 single point of a molecule in the DFT code, with a search for lower electronic states, 2 runs (6 to 18 atoms): 44 to 48 s each on 8 vCPUs (AMD EPYC).", "search for a layer's weakest molecule with the learned potential PET-MAD and D3(BJ) (150 atoms): 80 s on 16 vCPUs (AMD EPYC).", "rev-vdW-DF2 single point, with a search for lower electronic states, 6 runs (111 to 159 atoms): 27 to 55 s each on 16 vCPUs (AMD EPYC, Intel Xeon).", "optB88-vdW single point, with a search for lower electronic states, 6 runs (111 to 159 atoms): 27 to 48 s each on 16 vCPUs (AMD EPYC, Intel Xeon).", "HSE06-D3(BJ) single point, with a search for lower electronic states, 6 runs (111 to 159 atoms): 11 to 15 s each on one H200.", "ωB97M-V single point, with a search for lower electronic states, 6 runs (111 to 159 atoms): 18 to 20 s each on one H200.", "rev-vdW-DF2 single point of a molecule in the DFT code, with a search for lower electronic states, 2 runs (6 to 18 atoms): 11 to 105 s each on 8 vCPUs (AMD EPYC, Intel Xeon).", "optB88-vdW single point of a molecule in the DFT code, with a search for lower electronic states, 2 runs (6 to 18 atoms): 15 to 100 s each on 8 vCPUs (AMD EPYC, Intel Xeon).", "HSE06-D3(BJ) single point of a molecule in the DFT code, with a search for lower electronic states, 2 runs (6 to 18 atoms): 16 to 96 s each on 8 vCPUs (AMD EPYC, Intel Xeon).", "ωB97M-V single point of a molecule in the DFT code, with a search for lower electronic states, 2 runs (6 to 18 atoms): 42 to 226 s each on 8 vCPUs (AMD EPYC, Intel Xeon)."]}